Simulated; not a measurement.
{"formula": "BaCuP", "space_group": "P2_13", "property": "Bader charges", "method": {"name": "r²SCAN, with Bader's analysis of the density", "program": "our DFT code", "known_error": "In our tests on over 100 crystals, our DFT code's and VASP's mean charges of an element differed by 0.01 e in the median, and by about 0.3 e at most, in perchlorates, where our DFT code's match a calculation with all the electrons."}, "notes": ["A Bader charge is not an oxidation state: in a salt it's usually smaller, and in an alloy it also counts how the atoms share the space.", "Our own script averages the atoms' charges, and gives any maximum of the density on a bond between two like atoms of a non-metal or metalloid to those atoms."], "caution": "The crystal's structure or ground state is in some doubt; see the notes after the results.", "structure": {"cell": {"a": 6.515}, "sites": [["Ba", "4a", 0.107, 0.107, 0.107], ["Cu", "4a", 0.3928, 0.3928, 0.3928], ["P", "4a", 0.828, 0.828, 0.828]], "relaxed_in": "r²SCAN", "starting_structure": "a calculated one from the Alexandria database"}, "values": {"mean_charges_e": {"Ba": 1.25, "Cu": 0.01, "P": -1.27}, "mean_basin_volumes_Å3": {"Ba": 26.5, "Cu": 17.0, "P": 25.7}}, "ground_state": {"method": "r²SCAN", "program": "our DFT code", "energy_above_hull_meV_per_atom": 20, "magnetic_order": "none"}, "notes_on_the_results": {"notes": ["The remaining notes are on the crystal's structure and ground state.", "The crystal lies 20 meV per atom above another structure of this formula, one from the Materials Project in space group P6_3/mmc.", "At its size, the gap in r²SCAN is typically 20 to 40% too narrow, by our tests, and can be under half the real one."]}, "run_times": {"this_property": ["Our DFT code, r²SCAN single point with Bader charges (12 atoms, 128 k-points): 21 s on 4 vCPUs (Intel Xeon)."]}}